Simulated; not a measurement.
{"formula": "CuC4N2H4Cl2", "space_group": "C2/m", "property": "Bader charges", "method": {"name": "r²SCAN+rVV10, with Bader's analysis of the density", "program": "our DFT code", "known_error": "In our tests on over 100 crystals, our DFT code's and VASP's mean charges of an element differed by 0.01 e in the median, and by about 0.3 e at most, in perchlorates, where our DFT code's match a calculation with all the electrons."}, "notes": ["A Bader charge is not an oxidation state: in a salt it's usually smaller, and in an alloy it also counts how the atoms share the space.", "Our own script averages the atoms' charges, and gives any maximum of the density on a bond between two like atoms of a non-metal or metalloid to those atoms.", "The remaining notes are on the crystal's structure and ground state.", "r²SCAN binds monovalent Cu in halides too weakly against divalent Cu and the metal, by 0.3 to 0.5 eV for each Cu atom in our tests against measurement. So it makes the real CuCl, CuBr and CuI unstable, and halides with less Cu too stable.", "Without a U, the gap in r²SCAN+rVV10 of a compound with moments on an open d shell can be several times too narrow.", "r²SCAN+rVV10 can choose the wrong magnetic order, or give one to a crystal that really has none."], "values": {"mean_charges_e": {"Cu": 1.06, "C": 0.55, "N": -1.3, "H": 0.15, "Cl": -0.64}, "mean_basin_volumes_Å3": {"Cu": 10.5, "C": 9.2, "N": 11.9, "H": 4.8, "Cl": 27.7}}, "structure": {"cell": {"a": 11.844, "b": 6.785, "c": 3.653, "beta": 96.85}, "sites": [["Cu", "2a", 0, 0, 0], ["C", "8j", 0.0922, 0.3979, 0.9353], ["N", "4g", 0, 0.2964, 0], ["H", "8j", 0.1664, 0.316, 0.8782], ["Cl", "4i", 0.1523, 0, 0.4487]], "relaxed_in": "r²SCAN+rVV10", "starting_structure": "a measured one from the Crystallography Open Database"}, "ground_state": {"method": "r²SCAN+rVV10", "program": "our DFT code", "energy_above_hull_meV_per_atom": 218, "magnetic_order": "antiferromagnetic"}, "run_times": {"this_property": ["Our DFT code, r²SCAN+rVV10 single point with Bader charges (26 atoms, 144 k-points, spin-polarised): 43 s on 16 vCPUs (AMD EPYC)."]}}